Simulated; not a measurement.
{"material": "amorphous Pr₀.₉Sc₀.₁O₁.₅ on GaN", "family": "amorphous insulators on GaN and silicon carbide", "design": {"channel": "GaN", "host": "Pr", "guest": "Sc", "share": 0.1, "nitrogen": 0}, "what": "one periodic stack of amorphous Pr₀.₉Sc₀.₁O₁.₅ and GaN(0001), with two interfaces", "formula": "Ga120Pr36Sc4H18N120O69", "method": "Quenched from the melt with the learned potential PET-MAD, and partly relaxed in r²SCAN (our DFT code) with the channel's inner planes held. The barriers use this stack's line-up, HSE06 edges for the channel, and dielectric-dependent PBE0 edges for the vibrating glass. The channel is two mirrored halves, whose backs are capped with hydrogen and face each other across a gap.", "check_against_measurements": {"summary": "Barriers for holes were compared with 18 photoemission values from three groups, mostly of simple oxides on GaN. A change of insulator within one group's values was 0.63 eV off, against 1.03 eV for predicting no change, but among the metal oxides alone it was hardly better than predicting no change. Barriers for electrons failed the same check (1.6 eV off, no better than no change), and oxynitrides, the interface's own dipole and the other properties are unchecked.", "properties": {"barrier for holes": {"bar": "missed, with an error in a change of 0.63 eV, where 0.5 was allowed and predicting no change gives 1.03", "least_change_taken_as_resolved": "0.65 eV"}}, "failed": {"barrier for electrons": "an error in a change of 1.63 eV, against a bar of 0.50 and 1.60 for predicting no change"}}, "known_limit": "Against 12 measured cases on GaN and SiC, ten of this method's conduction edges were within about 0.8 eV, as often high as low. MgO's was about 3 eV too low, and that of an oxide of Al and Ti 1.5 eV too high. So a change in the barrier for electrons between insulators was no better than predicting none. Where our DFT code holds a lanthanide's 4f shell in the core, it uses pslibrary's PAW files with an added f projector. That projector was set by agreement with VASP, so a repeat in VASP isn't wholly independent.", "caveats": ["The learned potential treated Pr as La. DFT has Pr with its 4f shell in the core, so the edges leave out any 4f levels.", "By our own rule, a cell is partly crystallised if its cations' strongest Bragg peak is over half a perfect crystal's. Glassy ones have 0.15 to 0.4 of it, and some lie between.", "The hybrid's gaps of these glasses can miss those of real films by about 2 eV either way. Silica's is 9.9 eV against a measured 8.9 (Afanas'ev and Stesmans, 2000), and MgO's barriers on GaN are 2.3 eV for holes and 0.1 for electrons, against a measured 1.2 and 2.8 (Supardan and colleagues, 2019)."], "quench_ps": 13.8, "partly_crystallised": false, "strongest_bragg_peak_of_the_cations": 0.495, "barriers_ev": {"electrons": 1.649, "holes": 0.158}, "r2scan_gap_at_one_k_point_ev": 1.862, "largest_force_left_ev_angstrom": 0.252, "structure_from_learned_potential": {"lattice_angstrom": [[9.567, 5.524, 0.0], [-9.567, 5.524, 0.0], [0.0, 0.0, 48.601]], "sites_fractional": [["Ga", 0.0061, 0.5058, 0.5785], ["Ga", 0.176, 0.833, 0.5774], ["Ga", 0.9992, 0.9963, 0.5682], ["Ga", 0.1679, 0.3344, 0.5674], ["Ga", 0.3343, 0.6603, 0.5804], ["Ga", 0.335, 0.168, 0.5777], ["Ga", 0.5086, 0.4958, 0.5812], ["Ga", 0.6671, 0.8244, 0.5783], ["Ga", 0.5038, 0.0, 0.5694], ["Ga", 0.6724, 0.3294, 0.5785], ["Ga", 0.8452, 0.6718, 0.5792], ["Ga", 0.8419, 0.1678, 0.5796], ["N", 0.1739, 0.6665, 0.564], ["N", 0.3381, 0.0039, 0.5633], ["N", 0.1665, 0.1654, 0.5622], ["N", 0.3416, 0.4977, 0.5648], ["N", 0.4997, 0.8284, 0.5651], ["N", 0.5047, 0.331, 0.565], ["N", 0.6711, 0.6611, 0.5651], ["N", 0.8317, 0.9966, 0.5642], ["N", 0.6754, 0.1638, 0.5634], ["N", 0.8371, 0.5009, 0.5652], ["N", 0.0102, 0.8352, 0.5629], ["N", 0.0008, 0.3354, 0.5636], ["Ga", 0.1676, 0.6661, 0.5242], ["Ga", 0.3321, 0.0003, 0.5229], ["Ga", 0.1684, 0.1662, 0.5213], ["Ga", 0.3384, 0.5035, 0.5235], ["Ga", 0.4995, 0.8305, 0.5236], ["Ga", 0.5015, 0.3342, 0.5247], ["Ga", 0.6674, 0.6649, 0.5248], ["Ga", 0.8302, 0.9997, 0.5232], ["Ga", 0.6692, 0.1687, 0.5231], ["Ga", 0.8336, 0.5004, 0.5247], ["Ga", 0.0005, 0.8302, 0.5226], ["Ga", 0.997, 0.334, 0.5229], ["N", 0.0, 0.5, 0.5107], ["N", 0.1667, 0.8333, 0.5107], ["N", 0.0, 0.0, 0.5107], ["N", 0.1667, 0.3333, 0.5107], ["N", 0.3333, 0.6667, 0.5107], ["N", 0.3333, 0.1667, 0.5107], ["N", 0.5, 0.5, 0.5107], ["N", 0.6667, 0.8333, 0.5107], ["N", 0.5, 0.0, 0.5107], ["N", 0.6667, 0.3333, 0.5107], ["N", 0.8333, 0.6667, 0.5107], ["N", 0.8333, 0.1667, 0.5107], ["Ga", 0.0, 0.5, 0.4704], ["Ga", 0.1667, 0.8333, 0.4704], ["Ga", 0.0, 0.0, 0.4704], ["Ga", 0.1667, 0.3333, 0.4704], ["Ga", 0.3333, 0.6667, 0.4704], ["Ga", 0.3333, 0.1667, 0.4704], ["Ga", 0.5, 0.5, 0.4704], ["Ga", 0.6667, 0.8333, 0.4704], ["Ga", 0.5, 0.0, 0.4704], ["Ga", 0.6667, 0.3333, 0.4704], ["Ga", 0.8333, 0.6667, 0.4704], ["Ga", 0.8333, 0.1667, 0.4704], ["N", 0.1667, 0.6667, 0.4573], ["N", 0.3333, 1.0, 0.4573], ["N", 0.1667, 0.1667, 0.4573], ["N", 0.3333, 0.5, 0.4573], ["N", 0.5, 0.8333, 0.4573], ["N", 0.5, 0.3333, 0.4573], ["N", 0.6667, 0.6667, 0.4573], ["N", 0.8333, 1.0, 0.4573], ["N", 0.6667, 0.1667, 0.4573], ["N", 0.8333, 0.5, 0.4573], ["N", 0.0, 0.8333, 0.4573], ["N", 1.0, 0.3333, 0.4573], ["Ga", 0.1667, 0.6667, 0.417], ["Ga", 0.3333, 1.0, 0.417], ["Ga", 0.1667, 0.1667, 0.417], ["Ga", 0.3333, 0.5, 0.417], ["Ga", 0.5, 0.8333, 0.417], ["Ga", 0.5, 0.3333, 0.417], ["Ga", 0.6667, 0.6667, 0.417], ["Ga", 0.8333, 1.0, 0.417], ["Ga", 0.6667, 0.1667, 0.417], ["Ga", 0.8333, 0.5, 0.417], ["Ga", 0.0, 0.8333, 0.417], ["Ga", 1.0, 0.3333, 0.417], ["N", 0.0, 0.5, 0.4038], ["N", 0.1667, 0.8333, 0.4038], ["N", 0.0, 0.0, 0.4038], ["N", 0.1667, 0.3333, 0.4038], ["N", 0.3333, 0.6667, 0.4038], ["N", 0.3333, 0.1667, 0.4038], ["N", 0.5, 0.5, 0.4038], ["N", 0.6667, 0.8333, 0.4038], ["N", 0.5, 0.0, 0.4038], ["N", 0.6667, 0.3333, 0.4038], ["N", 0.8333, 0.6667, 0.4038], ["N", 0.8333, 0.1667, 0.4038], ["Ga", 0.0, 0.5, 0.3635], ["Ga", 0.1667, 0.8333, 0.3635], ["Ga", 0.0, 0.0, 0.3635], ["Ga", 0.1667, 0.3333, 0.3635], ["Ga", 0.3333, 0.6667, 0.3635], ["Ga", 0.3333, 0.1667, 0.3635], ["Ga", 0.5, 0.5, 0.3635], ["Ga", 0.6667, 0.8333, 0.3635], ["Ga", 0.5, 0.0, 0.3635], ["Ga", 0.6667, 0.3333, 0.3635], ["Ga", 0.8333, 0.6667, 0.3635], ["Ga", 0.8333, 0.1667, 0.3635], ["N", 0.1667, 0.6667, 0.3504], ["N", 0.3333, 1.0, 0.3504], ["N", 0.1667, 0.1667, 0.3504], ["N", 0.3333, 0.5, 0.3504], ["N", 0.5, 0.8333, 0.3504], ["N", 0.5, 0.3333, 0.3504], ["N", 0.6667, 0.6667, 0.3504], ["N", 0.8333, 1.0, 0.3504], ["N", 0.6667, 0.1667, 0.3504], ["N", 0.8333, 0.5, 0.3504], ["N", 0.0, 0.8333, 0.3504], ["N", 1.0, 0.3333, 0.3504], ["H", 0.3333, 1.0, 0.3294], ["H", 0.1667, 0.1667, 0.3294], ["H", 0.3333, 0.5, 0.3294], ["H", 0.5, 0.8333, 0.3294], ["H", 0.6667, 0.6667, 0.3294], ["H", 0.6667, 0.1667, 0.3294], ["H", 0.8333, 0.5, 0.3294], ["H", 0.0, 0.8333, 0.3294], ["H", 1.0, 0.3333, 0.3294], ["Ga", 0.0057, 0.5055, 0.9993], ["Ga", 0.1717, 0.8366, 0.9993], ["Ga", 0.9845, 0.9821, 0.0011], ["Ga", 0.1629, 0.3278, 0.9976], ["Ga", 0.3315, 0.6635, 0.9981], ["Ga", 0.3343, 0.1639, 0.001], ["Ga", 0.4965, 0.4906, 0.9968], ["Ga", 0.6628, 0.831, 0.0082], ["Ga", 0.5022, 0.0057, 0.9978], ["Ga", 0.6743, 0.331, 0.0004], ["Ga", 0.8318, 0.6631, 0.0096], ["Ga", 0.8291, 0.1574, 0.9991], ["N", 0.171, 0.6698, 0.0131], ["N", 0.3356, 0.9995, 0.0138], ["N", 0.1579, 0.1565, 0.0116], ["N", 0.3322, 0.4951, 0.0116], ["N", 0.497, 0.8334, 0.0124], ["N", 0.5043, 0.3323, 0.0129], ["N", 0.6617, 0.6613, 0.0129], ["N", 0.83, 0.9953, 0.0153], ["N", 0.6684, 0.1631, 0.0137], ["N", 0.8364, 0.499, 0.0145], ["N", 0.001, 0.828, 0.0149], ["N", 0.9973, 0.3309, 0.0115], ["Ga", 0.1673, 0.6672, 0.0531], ["Ga", 0.3341, 0.0001, 0.0534], ["Ga", 0.1662, 0.1665, 0.0527], ["Ga", 0.3327, 0.4992, 0.0523], ["Ga", 0.4963, 0.8337, 0.0537], ["Ga", 0.5008, 0.3333, 0.053], ["Ga", 0.6635, 0.664, 0.0552], ["Ga", 0.8349, 0.0021, 0.0551], ["Ga", 0.6666, 0.1654, 0.0533], ["Ga", 0.8339, 0.4967, 0.0548], ["Ga", 0.0033, 0.8353, 0.055], ["Ga", 0.0001, 0.333, 0.0524], ["N", 0.0, 0.5, 0.0666], ["N", 0.1667, 0.8333, 0.0666], ["N", 0.0, 0.0, 0.0666], ["N", 0.1667, 0.3333, 0.0666], ["N", 0.3333, 0.6667, 0.0666], ["N", 0.3333, 0.1667, 0.0666], ["N", 0.5, 0.5, 0.0666], ["N", 0.6667, 0.8333, 0.0666], ["N", 0.5, 0.0, 0.0666], ["N", 0.6667, 0.3333, 0.0666], ["N", 0.8333, 0.6667, 0.0666], ["N", 0.8333, 0.1667, 0.0666], ["Ga", 0.0, 0.5, 0.1069], ["Ga", 0.1667, 0.8333, 0.1069], ["Ga", 0.0, 0.0, 0.1069], ["Ga", 0.1667, 0.3333, 0.1069], ["Ga", 0.3333, 0.6667, 0.1069], ["Ga", 0.3333, 0.1667, 0.1069], ["Ga", 0.5, 0.5, 0.1069], ["Ga", 0.6667, 0.8333, 0.1069], ["Ga", 0.5, 0.0, 0.1069], ["Ga", 0.6667, 0.3333, 0.1069], ["Ga", 0.8333, 0.6667, 0.1069], ["Ga", 0.8333, 0.1667, 0.1069], ["N", 0.1667, 0.6667, 0.12], ["N", 0.3333, 1.0, 0.12], ["N", 0.1667, 0.1667, 0.12], ["N", 0.3333, 0.5, 0.12], ["N", 0.5, 0.8333, 0.12], ["N", 0.5, 0.3333, 0.12], ["N", 0.6667, 0.6667, 0.12], ["N", 0.8333, 1.0, 0.12], ["N", 0.6667, 0.1667, 0.12], ["N", 0.8333, 0.5, 0.12], ["N", 0.0, 0.8333, 0.12], ["N", 1.0, 0.3333, 0.12], ["Ga", 0.1667, 0.6667, 0.1603], ["Ga", 0.3333, 1.0, 0.1603], ["Ga", 0.1667, 0.1667, 0.1603], ["Ga", 0.3333, 0.5, 0.1603], ["Ga", 0.5, 0.8333, 0.1603], ["Ga", 0.5, 0.3333, 0.1603], ["Ga", 0.6667, 0.6667, 0.1603], ["Ga", 0.8333, 1.0, 0.1603], ["Ga", 0.6667, 0.1667, 0.1603], ["Ga", 0.8333, 0.5, 0.1603], ["Ga", 0.0, 0.8333, 0.1603], ["Ga", 1.0, 0.3333, 0.1603], ["N", 0.0, 0.5, 0.1735], ["N", 0.1667, 0.8333, 0.1735], ["N", 0.0, 0.0, 0.1735], ["N", 0.1667, 0.3333, 0.1735], ["N", 0.3333, 0.6667, 0.1735], ["N", 0.3333, 0.1667, 0.1735], ["N", 0.5, 0.5, 0.1735], ["N", 0.6667, 0.8333, 0.1735], ["N", 0.5, 0.0, 0.1735], ["N", 0.6667, 0.3333, 0.1735], ["N", 0.8333, 0.6667, 0.1735], ["N", 0.8333, 0.1667, 0.1735], ["Ga", 0.0, 0.5, 0.2138], ["Ga", 0.1667, 0.8333, 0.2138], ["Ga", 0.0, 0.0, 0.2138], ["Ga", 0.1667, 0.3333, 0.2138], ["Ga", 0.3333, 0.6667, 0.2138], ["Ga", 0.3333, 0.1667, 0.2138], ["Ga", 0.5, 0.5, 0.2138], ["Ga", 0.6667, 0.8333, 0.2138], ["Ga", 0.5, 0.0, 0.2138], ["Ga", 0.6667, 0.3333, 0.2138], ["Ga", 0.8333, 0.6667, 0.2138], ["Ga", 0.8333, 0.1667, 0.2138], ["N", 0.1667, 0.6667, 0.2269], ["N", 0.3333, 1.0, 0.2269], ["N", 0.1667, 0.1667, 0.2269], ["N", 0.3333, 0.5, 0.2269], ["N", 0.5, 0.8333, 0.2269], ["N", 0.5, 0.3333, 0.2269], ["N", 0.6667, 0.6667, 0.2269], ["N", 0.8333, 1.0, 0.2269], ["N", 0.6667, 0.1667, 0.2269], ["N", 0.8333, 0.5, 0.2269], ["N", 0.0, 0.8333, 0.2269], ["N", 1.0, 0.3333, 0.2269], ["H", 0.3333, 1.0, 0.2479], ["H", 0.1667, 0.1667, 0.2479], ["H", 0.3333, 0.5, 0.2479], ["H", 0.5, 0.8333, 0.2479], ["H", 0.6667, 0.6667, 0.2479], ["H", 0.6667, 0.1667, 0.2479], ["H", 0.8333, 0.5, 0.2479], ["H", 0.0, 0.8333, 0.2479], ["H", 1.0, 0.3333, 0.2479], ["O", 0.3838, 0.4247, 0.7118], ["Pr", 0.9566, 0.6014, 0.7788], ["Pr", 0.3454, 0.5069, 0.9319], ["Pr", 0.5486, 0.5582, 0.8045], ["Pr", 0.8755, 0.0123, 0.6975], ["Pr", 0.9606, 0.1718, 0.8724], ["O", 0.3335, 0.387, 0.83], ["Pr", 0.1202, 0.7923, 0.7142], ["O", 0.1217, 0.7581, 0.9091], ["O", 0.4467, 0.5891, 0.7608], ["O", 0.4903, 0.7609, 0.91], ["Pr", 0.5019, 0.2458, 0.647], ["Pr", 0.9128, 0.3243, 0.9381], ["O", 0.7828, 0.7293, 0.9134], ["O", 0.9166, 0.0733, 0.7874], ["O", 0.2918, 0.1694, 0.6134], ["O", 0.158, 0.3523, 0.7824], ["O", 0.7845, 0.9508, 0.8498], ["O", 0.8916, 0.726, 0.6148], ["O", 0.0473, 0.878, 0.7995], ["Pr", 0.1055, 0.9671, 0.6393], ["O", 0.613, 0.8648, 0.6824], ["O", 0.6851, 0.4219, 0.7987], ["O", 0.28, 0.6478, 0.7187], ["O", 0.5168, 0.053, 0.6568], ["O", 0.3521, 0.9402, 0.7324], ["O", 0.323, 0.6213, 0.617], ["O", 0.1132, 0.1025, 0.8493], ["O", 0.1492, 0.4518, 0.6649], ["O", 0.2014, 0.8484, 0.614], ["Pr", 0.5207, 0.1994, 0.7765], ["O", 0.9879, 0.4859, 0.7404], ["O", 0.8869, 0.9236, 0.6574], ["Pr", 0.3436, 0.8596, 0.932], ["O", 0.3433, 0.6748, 0.9607], ["O", 0.0225, 0.5175, 0.6156], ["Pr", 0.8982, 0.8251, 0.8383], ["O", 0.0571, 0.9771, 0.7212], ["O", 0.9598, 0.3645, 0.85], ["O", 0.7153, 0.8915, 0.7368], ["O", 0.0108, 0.5331, 0.9624], ["O", 0.8514, 0.4845, 0.9104], ["O", 0.8917, 0.5948, 0.8475], ["Pr", 0.6746, 0.9872, 0.6418], ["Pr", 0.6939, 0.5355, 0.8861], ["Pr", 0.1947, 0.6869, 0.6457], ["O", 0.3362, 0.1739, 0.9632], ["O", 0.5314, 0.9694, 0.85], ["Pr", 0.7187, 0.6681, 0.6453], ["O", 0.4502, 0.3866, 0.9006], ["O", 0.6551, 0.8075, 0.6151], ["O", 0.4792, 0.7319, 0.8122], ["O", 0.9654, 0.0519, 0.9103], ["O", 0.8232, 0.1142, 0.9625], ["O", 0.1981, 0.6893, 0.7917], ["Pr", 0.3634, 0.2399, 0.8603], ["O", 0.7088, 0.6439, 0.6942], ["O", 0.894, 0.678, 0.7411], ["Pr", 0.5265, 0.2687, 0.9377], ["O", 0.9282, 0.9195, 0.9647], ["Pr", 0.0579, 0.5644, 0.8817], ["Pr", 0.1215, 0.0924, 0.9435], ["O", 0.6734, 0.2861, 0.6142], ["Pr", 0.3205, 0.888, 0.8245], ["Pr", 0.5356, 0.6707, 0.7121], ["Pr", 0.8904, 0.8747, 0.7602], ["Pr", 0.5087, 0.7488, 0.8633], ["Pr", 0.9236, 0.2665, 0.76], ["O", 0.7524, 0.7734, 0.7998], ["O", 0.4388, 0.0925, 0.9001], ["Pr", 0.874, 0.3592, 0.6469], ["O", 0.6366, 0.3002, 0.8584], ["O", 0.8729, 0.175, 0.6163], ["Pr", 0.3823, 0.7698, 0.7616], ["O", 0.3598, 0.1186, 0.8183], ["O", 0.6858, 0.2079, 0.746], ["Sc", 0.1084, 0.4773, 0.7064], ["O", 0.9293, 0.4016, 0.7985], ["O", 0.2642, 0.6761, 0.8531], ["O", 0.335, 0.2486, 0.7616], ["O", 0.7167, 0.342, 0.9639], ["Pr", 0.9483, 0.6908, 0.9408], ["O", 0.9996, 0.5651, 0.6859], ["O", 0.0942, 0.3013, 0.7257], ["Pr", 0.5665, 0.0596, 0.7053], ["Pr", 0.1716, 0.4875, 0.8189], ["Sc", 0.8024, 0.4025, 0.8316], ["Pr", 0.7619, 0.4764, 0.7072], ["Pr", 0.1652, 0.1485, 0.801], ["O", 0.1747, 0.8697, 0.6715], ["Pr", 0.2665, 0.3854, 0.6377], ["O", 0.5019, 0.4766, 0.6194], ["O", 0.1549, 0.3134, 0.9595], ["O", 0.1052, 0.4006, 0.9044], ["Sc", 0.2887, 0.4002, 0.7489], ["O", 0.4901, 0.9782, 0.79], ["O", 0.7221, 0.4443, 0.661], ["Pr", 0.292, 0.1829, 0.7098], ["O", 0.5216, 0.2421, 0.6985], ["O", 0.1634, 0.8618, 0.9623], ["O", 0.5001, 0.025, 0.9606], ["O", 0.2476, 0.2003, 0.6646], ["Pr", 0.6852, 0.9539, 0.8083], ["O", 0.7551, 0.1295, 0.9009], ["O", 0.6388, 0.6369, 0.8504], ["Pr", 0.7489, 0.9192, 0.9294], ["O", 0.8057, 0.168, 0.6809], ["O", 0.5064, 0.4864, 0.9594], ["Sc", 0.602, 0.123, 0.8779]]}, "structure_after_r2scan": {"lattice_angstrom": [[9.567, 5.524, 0.0], [-9.567, 5.524, 0.0], [0.0, 0.0, 48.601]], "sites_fractional": [["Ga", 0.002, 0.5069, 0.5789], ["Ga", 0.1735, 0.8346, 0.5777], ["Ga", 0.9965, 0.9955, 0.5695], ["Ga", 0.1676, 0.3364, 0.5711], ["Ga", 0.3309, 0.6605, 0.5823], ["Ga", 0.3333, 0.1688, 0.5796], ["Ga", 0.5048, 0.4967, 0.5827], ["Ga", 0.6634, 0.8237, 0.5791], ["Ga", 0.5019, 0.0016, 0.5709], ["Ga", 0.6698, 0.3343, 0.5772], ["Ga", 0.8452, 0.6757, 0.5789], ["Ga", 0.8348, 0.1663, 0.5795], ["N", 0.1717, 0.6671, 0.5645], ["N", 0.337, 0.006, 0.5637], ["N", 0.1647, 0.1665, 0.5635], ["N", 0.3399, 0.5, 0.5655], ["N", 0.4969, 0.8293, 0.5655], ["N", 0.4993, 0.3324, 0.5651], ["N", 0.6687, 0.6615, 0.5653], ["N", 0.8291, 0.9961, 0.5644], ["N", 0.6719, 0.1656, 0.5631], ["N", 0.8359, 0.5047, 0.5644], ["N", 0.0094, 0.8367, 0.5622], ["N", 0.9995, 0.3355, 0.5647], ["Ga", 0.1677, 0.6663, 0.5249], ["Ga", 0.3323, 0.0009, 0.5236], ["Ga", 0.1683, 0.1672, 0.5227], ["Ga", 0.3376, 0.5029, 0.5246], ["Ga", 0.4988, 0.8306, 0.5244], ["Ga", 0.5002, 0.3344, 0.5252], ["Ga", 0.6668, 0.6645, 0.5253], ["Ga", 0.83, 0.9993, 0.5238], ["Ga", 0.6684, 0.1681, 0.5233], ["Ga", 0.8338, 0.5013, 0.5246], ["Ga", 0.0006, 0.8309, 0.5227], ["Ga", 0.9983, 0.3343, 0.524], ["N", 0.0, 0.5, 0.5107], ["N", 0.1667, 0.8333, 0.5107], ["N", 0.0, 0.0, 0.5107], ["N", 0.1667, 0.3333, 0.5107], ["N", 0.3333, 0.6667, 0.5107], ["N", 0.3333, 0.1667, 0.5107], ["N", 0.5, 0.5, 0.5107], ["N", 0.6667, 0.8333, 0.5107], ["N", 0.5, 0.0, 0.5107], ["N", 0.6667, 0.3333, 0.5107], ["N", 0.8333, 0.6667, 0.5107], ["N", 0.8333, 0.1667, 0.5107], ["Ga", 0.0, 0.5, 0.4704], ["Ga", 0.1667, 0.8333, 0.4704], ["Ga", 0.0, 0.0, 0.4704], ["Ga", 0.1667, 0.3333, 0.4704], ["Ga", 0.3333, 0.6667, 0.4704], ["Ga", 0.3333, 0.1667, 0.4704], ["Ga", 0.5, 0.5, 0.4704], ["Ga", 0.6667, 0.8333, 0.4704], ["Ga", 0.5, 0.0, 0.4704], ["Ga", 0.6667, 0.3333, 0.4704], ["Ga", 0.8333, 0.6667, 0.4704], ["Ga", 0.8333, 0.1667, 0.4704], ["N", 0.1667, 0.6667, 0.4573], ["N", 0.3333, 1.0, 0.4573], ["N", 0.1667, 0.1667, 0.4573], ["N", 0.3333, 0.5, 0.4573], ["N", 0.5, 0.8333, 0.4573], ["N", 0.5, 0.3333, 0.4573], ["N", 0.6667, 0.6667, 0.4573], ["N", 0.8333, 1.0, 0.4573], ["N", 0.6667, 0.1667, 0.4573], ["N", 0.8333, 0.5, 0.4573], ["N", 0.0, 0.8333, 0.4573], ["N", 1.0, 0.3333, 0.4573], ["Ga", 0.1667, 0.6667, 0.417], ["Ga", 0.3333, 1.0, 0.417], ["Ga", 0.1667, 0.1667, 0.417], ["Ga", 0.3333, 0.5, 0.417], ["Ga", 0.5, 0.8333, 0.417], ["Ga", 0.5, 0.3333, 0.417], ["Ga", 0.6667, 0.6667, 0.417], ["Ga", 0.8333, 1.0, 0.417], ["Ga", 0.6667, 0.1667, 0.417], ["Ga", 0.8333, 0.5, 0.417], ["Ga", 0.0, 0.8333, 0.417], ["Ga", 1.0, 0.3333, 0.417], ["N", 0.0, 0.5, 0.4038], ["N", 0.1667, 0.8333, 0.4038], ["N", 0.0, 0.0, 0.4038], ["N", 0.1667, 0.3333, 0.4038], ["N", 0.3333, 0.6667, 0.4038], ["N", 0.3333, 0.1667, 0.4038], ["N", 0.5, 0.5, 0.4038], ["N", 0.6667, 0.8333, 0.4038], ["N", 0.5, 0.0, 0.4038], ["N", 0.6667, 0.3333, 0.4038], ["N", 0.8333, 0.6667, 0.4038], ["N", 0.8333, 0.1667, 0.4038], ["Ga", 0.0, 0.5, 0.3635], ["Ga", 0.1667, 0.8333, 0.3635], ["Ga", 0.0, 0.0, 0.3635], ["Ga", 0.1667, 0.3333, 0.3635], ["Ga", 0.3333, 0.6667, 0.3635], ["Ga", 0.3333, 0.1667, 0.3635], ["Ga", 0.5, 0.5, 0.3635], ["Ga", 0.6667, 0.8333, 0.3635], ["Ga", 0.5, 0.0, 0.3635], ["Ga", 0.6667, 0.3333, 0.3635], ["Ga", 0.8333, 0.6667, 0.3635], ["Ga", 0.8333, 0.1667, 0.3635], ["N", 0.1667, 0.6667, 0.3504], ["N", 0.3333, 1.0, 0.3504], ["N", 0.1667, 0.1667, 0.3504], ["N", 0.3333, 0.5, 0.3504], ["N", 0.5, 0.8333, 0.3504], ["N", 0.5, 0.3333, 0.3504], ["N", 0.6667, 0.6667, 0.3504], ["N", 0.8333, 1.0, 0.3504], ["N", 0.6667, 0.1667, 0.3504], ["N", 0.8333, 0.5, 0.3504], ["N", 0.0, 0.8333, 0.3504], ["N", 1.0, 0.3333, 0.3504], ["H", 0.3333, 1.0, 0.3294], ["H", 0.1667, 0.1667, 0.3294], ["H", 0.3333, 0.5, 0.3294], ["H", 0.5, 0.8333, 0.3294], ["H", 0.6667, 0.6667, 0.3294], ["H", 0.6667, 0.1667, 0.3294], ["H", 0.8333, 0.5, 0.3294], ["H", 0.0, 0.8333, 0.3294], ["H", 1.0, 0.3333, 0.3294], ["Ga", 0.0014, 0.5083, 0.9989], ["Ga", 0.1711, 0.8346, 0.9992], ["Ga", 0.9841, 0.9817, 0.0006], ["Ga", 0.1643, 0.3406, 0.9988], ["Ga", 0.3316, 0.6687, 0.9977], ["Ga", 0.3256, 0.1615, 0.9988], ["Ga", 0.4922, 0.4918, 0.9965], ["Ga", 0.6626, 0.8329, 0.0072], ["Ga", 0.5015, 0.008, 0.9976], ["Ga", 0.6693, 0.3309, 0.9987], ["Ga", 0.8311, 0.6635, 0.0081], ["Ga", 0.8337, 0.163, 0.9979], ["N", 0.169, 0.6687, 0.0134], ["N", 0.3337, 0.002, 0.0133], ["N", 0.1546, 0.1615, 0.0112], ["N", 0.3344, 0.5024, 0.0124], ["N", 0.4975, 0.8363, 0.0127], ["N", 0.4979, 0.3299, 0.0118], ["N", 0.6609, 0.6625, 0.0125], ["N", 0.8296, 0.9977, 0.0147], ["N", 0.6708, 0.1665, 0.0128], ["N", 0.8302, 0.4974, 0.0144], ["N", 0.0002, 0.8283, 0.0147], ["N", 0.9961, 0.3361, 0.0122], ["Ga", 0.167, 0.6669, 0.0529], ["Ga", 0.334, 0.0009, 0.0528], ["Ga", 0.1658, 0.167, 0.0522], ["Ga", 0.3332, 0.5005, 0.0524], ["Ga", 0.4965, 0.834, 0.0534], ["Ga", 0.4997, 0.3324, 0.0521], ["Ga", 0.6636, 0.6641, 0.0545], ["Ga", 0.8347, 0.0025, 0.0544], ["Ga", 0.6673, 0.1662, 0.0525], ["Ga", 0.8331, 0.4967, 0.0542], ["Ga", 0.0029, 0.8348, 0.0545], ["Ga", 0.9994, 0.3337, 0.0523], ["N", 0.0, 0.5, 0.0666], ["N", 0.1667, 0.8333, 0.0666], ["N", 0.0, 0.0, 0.0666], ["N", 0.1667, 0.3333, 0.0666], ["N", 0.3333, 0.6667, 0.0666], ["N", 0.3333, 0.1667, 0.0666], ["N", 0.5, 0.5, 0.0666], ["N", 0.6667, 0.8333, 0.0666], ["N", 0.5, 0.0, 0.0666], ["N", 0.6667, 0.3333, 0.0666], ["N", 0.8333, 0.6667, 0.0666], ["N", 0.8333, 0.1667, 0.0666], ["Ga", 0.0, 0.5, 0.1069], ["Ga", 0.1667, 0.8333, 0.1069], ["Ga", 0.0, 0.0, 0.1069], ["Ga", 0.1667, 0.3333, 0.1069], ["Ga", 0.3333, 0.6667, 0.1069], ["Ga", 0.3333, 0.1667, 0.1069], ["Ga", 0.5, 0.5, 0.1069], ["Ga", 0.6667, 0.8333, 0.1069], ["Ga", 0.5, 0.0, 0.1069], ["Ga", 0.6667, 0.3333, 0.1069], ["Ga", 0.8333, 0.6667, 0.1069], ["Ga", 0.8333, 0.1667, 0.1069], ["N", 0.1667, 0.6667, 0.12], ["N", 0.3333, 1.0, 0.12], ["N", 0.1667, 0.1667, 0.12], ["N", 0.3333, 0.5, 0.12], ["N", 0.5, 0.8333, 0.12], ["N", 0.5, 0.3333, 0.12], ["N", 0.6667, 0.6667, 0.12], ["N", 0.8333, 1.0, 0.12], ["N", 0.6667, 0.1667, 0.12], ["N", 0.8333, 0.5, 0.12], ["N", 0.0, 0.8333, 0.12], ["N", 1.0, 0.3333, 0.12], ["Ga", 0.1667, 0.6667, 0.1603], ["Ga", 0.3333, 1.0, 0.1603], ["Ga", 0.1667, 0.1667, 0.1603], ["Ga", 0.3333, 0.5, 0.1603], ["Ga", 0.5, 0.8333, 0.1603], ["Ga", 0.5, 0.3333, 0.1603], ["Ga", 0.6667, 0.6667, 0.1603], ["Ga", 0.8333, 1.0, 0.1603], ["Ga", 0.6667, 0.1667, 0.1603], ["Ga", 0.8333, 0.5, 0.1603], ["Ga", 0.0, 0.8333, 0.1603], ["Ga", 1.0, 0.3333, 0.1603], ["N", 0.0, 0.5, 0.1735], ["N", 0.1667, 0.8333, 0.1735], ["N", 0.0, 0.0, 0.1735], ["N", 0.1667, 0.3333, 0.1735], ["N", 0.3333, 0.6667, 0.1735], ["N", 0.3333, 0.1667, 0.1735], ["N", 0.5, 0.5, 0.1735], ["N", 0.6667, 0.8333, 0.1735], ["N", 0.5, 0.0, 0.1735], ["N", 0.6667, 0.3333, 0.1735], ["N", 0.8333, 0.6667, 0.1735], ["N", 0.8333, 0.1667, 0.1735], ["Ga", 0.0, 0.5, 0.2138], ["Ga", 0.1667, 0.8333, 0.2138], ["Ga", 0.0, 0.0, 0.2138], ["Ga", 0.1667, 0.3333, 0.2138], ["Ga", 0.3333, 0.6667, 0.2138], ["Ga", 0.3333, 0.1667, 0.2138], ["Ga", 0.5, 0.5, 0.2138], ["Ga", 0.6667, 0.8333, 0.2138], ["Ga", 0.5, 0.0, 0.2138], ["Ga", 0.6667, 0.3333, 0.2138], ["Ga", 0.8333, 0.6667, 0.2138], ["Ga", 0.8333, 0.1667, 0.2138], ["N", 0.1667, 0.6667, 0.2269], ["N", 0.3333, 1.0, 0.2269], ["N", 0.1667, 0.1667, 0.2269], ["N", 0.3333, 0.5, 0.2269], ["N", 0.5, 0.8333, 0.2269], ["N", 0.5, 0.3333, 0.2269], ["N", 0.6667, 0.6667, 0.2269], ["N", 0.8333, 1.0, 0.2269], ["N", 0.6667, 0.1667, 0.2269], ["N", 0.8333, 0.5, 0.2269], ["N", 0.0, 0.8333, 0.2269], ["N", 1.0, 0.3333, 0.2269], ["H", 0.3333, 1.0, 0.2479], ["H", 0.1667, 0.1667, 0.2479], ["H", 0.3333, 0.5, 0.2479], ["H", 0.5, 0.8333, 0.2479], ["H", 0.6667, 0.6667, 0.2479], ["H", 0.6667, 0.1667, 0.2479], ["H", 0.8333, 0.5, 0.2479], ["H", 0.0, 0.8333, 0.2479], ["H", 1.0, 0.3333, 0.2479], ["O", 0.3711, 0.4458, 0.7], ["Pr", 0.9424, 0.618, 0.7783], ["Pr", 0.3404, 0.5288, 0.9305], ["Pr", 0.5406, 0.5785, 0.8021], ["Pr", 0.9433, 0.0838, 0.6967], ["Pr", 0.95, 0.1847, 0.8697], ["O", 0.3212, 0.405, 0.8269], ["Pr", 0.1169, 0.8139, 0.7141], ["O", 0.1258, 0.7817, 0.9069], ["O", 0.4686, 0.6176, 0.757], ["O", 0.4853, 0.7775, 0.9086], ["Pr", 0.5063, 0.2546, 0.6462], ["Pr", 0.8942, 0.3452, 0.9355], ["O", 0.7753, 0.7479, 0.9129], ["O", 0.9186, 0.1005, 0.7871], ["O", 0.2944, 0.1708, 0.6157], ["O", 0.1668, 0.3909, 0.7777], ["O", 0.7749, 0.9712, 0.8488], ["O", 0.8966, 0.7491, 0.6135], ["O", 0.0419, 0.8876, 0.7985], ["Pr", 0.0955, 0.9758, 0.6394], ["O", 0.5483, 0.8551, 0.6834], ["O", 0.6824, 0.4496, 0.7979], ["O", 0.26, 0.6091, 0.7254], ["O", 0.5707, 0.0972, 0.6546], ["O", 0.3508, 0.9337, 0.7299], ["O", 0.3073, 0.6191, 0.6187], ["O", 0.1079, 0.1264, 0.8466], ["O", 0.1155, 0.4506, 0.6646], ["O", 0.1973, 0.8575, 0.614], ["Pr", 0.5217, 0.2287, 0.7763], ["O", 0.9629, 0.4942, 0.7381], ["O", 0.874, 0.9325, 0.6588], ["Pr", 0.3442, 0.8784, 0.9312], ["O", 0.347, 0.6917, 0.9607], ["O", 0.9991, 0.5228, 0.6156], ["Pr", 0.8919, 0.8453, 0.8358], ["O", 0.0797, 0.0052, 0.7249], ["O", 0.9538, 0.3852, 0.8491], ["O", 0.757, 0.9452, 0.73], ["O", 0.9886, 0.5419, 0.963], ["O", 0.8485, 0.5066, 0.909], ["O", 0.8849, 0.6166, 0.8469], ["Pr", 0.6834, 0.9708, 0.6454], ["Pr", 0.6866, 0.5555, 0.8846], ["Pr", 0.1672, 0.6845, 0.6452], ["O", 0.3051, 0.1632, 0.9612], ["O", 0.5218, 0.9879, 0.848], ["Pr", 0.7182, 0.6572, 0.6443], ["O", 0.4466, 0.4042, 0.8995], ["O", 0.6405, 0.7969, 0.6154], ["O", 0.4655, 0.7488, 0.809], ["O", 0.9625, 0.0683, 0.9075], ["O", 0.8567, 0.1378, 0.961], ["O", 0.1849, 0.7063, 0.7896], ["Pr", 0.3533, 0.261, 0.8576], ["O", 0.7042, 0.6455, 0.6918], ["O", 0.8856, 0.6995, 0.7401], ["Pr", 0.5014, 0.282, 0.9367], ["O", 0.9283, 0.9206, 0.9645], ["Pr", 0.0544, 0.5854, 0.8801], ["Pr", 0.0894, 0.1345, 0.9455], ["O", 0.6709, 0.3023, 0.6127], ["Pr", 0.3129, 0.909, 0.8209], ["Pr", 0.5673, 0.7083, 0.7122], ["Pr", 0.8982, 0.9024, 0.7595], ["Pr", 0.4953, 0.7679, 0.8607], ["Pr", 0.9117, 0.2806, 0.759], ["O", 0.7455, 0.7977, 0.7977], ["O", 0.4406, 0.1068, 0.9013], ["Pr", 0.8547, 0.3424, 0.6456], ["O", 0.6295, 0.3194, 0.8576], ["O", 0.8484, 0.1635, 0.6162], ["Pr", 0.3745, 0.7794, 0.7612], ["O", 0.3549, 0.1443, 0.8163], ["O", 0.6826, 0.2337, 0.7447], ["Sc", 0.0835, 0.4816, 0.706], ["O", 0.9179, 0.4148, 0.7975], ["O", 0.2546, 0.6955, 0.8505], ["O", 0.349, 0.2868, 0.7583], ["O", 0.697, 0.3432, 0.9617], ["Pr", 0.956, 0.7191, 0.9382], ["O", 0.002, 0.5953, 0.6861], ["O", 0.0826, 0.308, 0.7235], ["Pr", 0.5764, 0.0735, 0.7043], ["Pr", 0.1589, 0.5085, 0.8165], ["Sc", 0.7971, 0.4228, 0.8314], ["Pr", 0.7673, 0.4858, 0.7074], ["Pr", 0.171, 0.1888, 0.798], ["O", 0.1753, 0.888, 0.6709], ["Pr", 0.2905, 0.4156, 0.6535], ["O", 0.5055, 0.4804, 0.6207], ["O", 0.1628, 0.357, 0.9612], ["O", 0.1003, 0.427, 0.9054], ["Sc", 0.2845, 0.4462, 0.7429], ["O", 0.4894, 0.0021, 0.7878], ["O", 0.7257, 0.4498, 0.66], ["Pr", 0.3025, 0.2043, 0.7113], ["O", 0.5157, 0.2494, 0.6967], ["O", 0.1679, 0.8508, 0.9626], ["O", 0.5077, 0.0311, 0.961], ["O", 0.1827, 0.1849, 0.669], ["Pr", 0.6787, 0.972, 0.8069], ["O", 0.748, 0.1417, 0.8993], ["O", 0.6257, 0.655, 0.8488], ["Pr", 0.7402, 0.933, 0.9253], ["O", 0.818, 0.1926, 0.6853], ["O", 0.4902, 0.4857, 0.9592], ["Sc", 0.5943, 0.1397, 0.8768]]}, "definitions": "The barrier for holes is the channel's valence edge less the insulator's, and that for electrons is the insulator's conduction edge less the channel's. By our own rule, the glass's valence edge passes over one filled level for every 20 anions, which in oxides usually puts it 0.2 to 0.7 eV under the highest, and with nitrogen can put it further. Its conduction edge passes over up to as many empty levels that are spread over fewer than ten atoms.", "run_times": ["r²SCAN and HSE06 on the channel's crystal in our DFT code (4 atoms): 11 s on 16 vCPUs (Intel Xeon).", "melt, quench and vibrations of the glass with PET-MAD, 6 runs (95 atoms): 1,530 to 3,794 s each on 4 vCPUs (AMD EPYC).", "r²SCAN relaxation of the glass in our DFT code, 6 runs (95 atoms): 206 to 412 s each on 16 vCPUs (AMD EPYC).", "levels of the glass in our DFT code, once with HSE06 and twice with dielectric-dependent PBE0, 6 runs (95 atoms): 290 to 715 s each on 16 vCPUs (AMD EPYC, Intel Xeon).", "melt and quench of the insulator on the channel with PET-MAD, 10 runs (277 atoms): 721 to 3,593 s each on 16 vCPUs (AMD EPYC, Intel Xeon).", "r²SCAN relaxation of the stack in our DFT code, 10 runs (367 atoms): 725 to 1,431 s each on 16 vCPUs (Intel Xeon)."]}